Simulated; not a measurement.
{"fragment": "Ni(CH2CHCH2)2", "formula": "NiC6H10", "covered_by": "N(CH3)2*, 3 in the cell, or 2.6 a nm²", "face": "NiSi(111)", "about": "Part of a network of reactions for the thermal atomic layer deposition of NiSi on itself. The slab was cut from the crystal at rev-vdW-DF2's lattice (a = 5.156, b = 3.364, c = 5.600 Å), and is 8.2 Å thick, with its lowest 57% of atoms held and Ni and Si outermost. In rev-vdW-DF2 it had the lowest surface energy, by only 1 to 3%, of 39 endings of 9 low-index faces that aren't polar, each in its smallest cell, at chemical potentials midway between those of the film's equilibria with its two neighbouring solids. In rev-vdW-DF2's tests of this slab with Cl, CO and an adatom, a finer k-mesh than the energies' moved an energy of adsorption by up to 0.01 eV (0.8%), a wider cell (where the site was the same) by 0.009 eV (0.7%), and more held layers by 0.03 eV (2.3%), where the percentages are of those energies' mean size.", "method": "Plane-wave PAW DFT in our DFT code. rev-vdW-DF2 made the structures and vibrations, from starts that learned potentials proposed, and r²SCAN+rVV10, optB88-vdW and RPBE are single points on those structures. optB88-vdW is close kin to rev-vdW-DF2, so their agreement shows little. RPBE has no dispersion, so it binds large fragments too weakly, to the slab and to each other. A star marks what is adsorbed. Energies are electronic, with no zero-point energy unless they say so. PET-MAD ran with D3 dispersion. The slab is Ni42Si48, with its lowest 51 atoms held, in a cell of 1.16 nm² by 30 Å, with a dipole correction. Its k-mesh is 2×2 shifted for structures and 3×3 shifted for energies, which are extrapolated from a Gaussian smearing of 0.2 eV. Each energy had a search for lower electronic states. rev-vdW-DF2's also tested for a magnet, and the other methods have spin only where it found one. In a bond or a structure the slab's atoms are marked (s) and the layer's (l), and z is from the slab's highest atom under the layer alone. Atoms count as bonded within 1.22 times the sum of their covalent radii plus 0.1 Å, and hollows of different stacking aren't told apart. Wavenumbers are with the slab held still, so by the reduced mass the stretch of a bond to one of its atoms is too low, by up to about half where that atom is much the lighter. The layer is held still too, so the stretch of a heavy atom's bond to one of its light atoms can be several times too low. The layer's copies are spectators, and whatever the equation names is added to them. Every structure has that same count, which stay whole on the slab but are arranged anew, and its energy is taken against the layer alone, as its own search arranged it, which needn't be the lowest way. What is added can squeeze the spectators into the rest of a small cell, which can cost more than on a wide face at this coverage. Only a metal atom that is added, bare or in a complex, may bond to spectators, and not if one of its ligands is their like. Any other bond to one counts as another species, and so as another step. Whether such a layer would form, or last at a process's temperature, isn't tested here.", "the_layer_alone_in_rev-vdW-DF2": {"copies_by_their_bonds": {"N to 1 Si": 3}}, "known_errors": ["Against 9 binding energies of H, O and small molecules on Ru, Rh and Ir, derived from measurements, the mean absolute error was 0.33 eV (29% of the mean size) in rev-vdW-DF2, 0.49 (43%) in r²SCAN+rVV10, 0.33 (29%) in optB88-vdW and 0.29 (25%) in RPBE. In rev-vdW-DF2, all of them were too strong. RPBE's error is mostly that of NH₃ and two alkanes, which it binds too weakly or not at all. In rev-vdW-DF2, 7 differences between them of over 0.2 eV (0.61 on average) were 25% off, and 100% had the right sign. So rev-vdW-DF2 missed our pass mark (0.2 eV and 25%, with differences under 50% off and 85% right in sign). Trends between faces are barely tested. No measured case had a halogen, a precursor or a large ligand, or was on Mo or a compound.", "In all 26 whole reactions that were checked against tabulated enthalpies (of metal halides, carbonyls and RuO₄), all four methods put the way from the gaseous precursor to the film too far uphill, by a mean 1.6 to 1.9 eV a molecule (47% to 57% of the mean size). Their spread doesn't show this error, and how it's shared among the steps is unknown.", "That check is of clean faces. Among spectators only two values were checked, water's binding among O on Ru and CO's barrier to burning among O on Rh (with 0.44 of a layer, against the measured 0.5), and the mean absolute error was 0.18 eV (20% of the mean size) in rev-vdW-DF2, 0.33 (37%) in r²SCAN+rVV10, 0.18 (21%) in optB88-vdW and 0.27 (30%) in RPBE. These are too few for a pass.", "A lower arrangement may exist. A fragment that is no step's reactant has seldom had such a start.", "Of 161 random states and tops on covered faces, a search twice as long from another seed found one lower by over 0.1 eV for 29 (18%), by 1.12 eV at most, and only a higher one for 25. It found one for 1 of the 2 that had none.", "In 14 random cases with no spin in the narrower cells, VASP's r²SCAN+rVV10 gave the saddles' heights over their two ends within 0.008 eV of this program's on average (1.0% of their mean size), and 0.04 eV at worst."], "search": "The learned potential PET-MAD relaxed 56 starts, and then 32 changes to the lowest. The starts brought the free molecule down onto the layer or into a hole in it, or took its poses from the clean face, so a lower form may lie behind a barrier. Another learned potential relaxed the lowest again. DFT relaxed 6 of the proposed structures.", "reaction": "Ni(CH2CHCH2)2(g) → Ni(CH2CHCH2)2*", "its_energy_eV": {"covered": {"rev-vdW-DF2": -1.61, "r²SCAN+rVV10": -1.86, "optB88-vdW": -1.68, "RPBE": 0.75, "range": "2.61 eV, 177% of their mean size (0.25 eV without RPBE)", "signs": "differ, but only by RPBE's"}, "clean": {"rev-vdW-DF2": -3.2, "r²SCAN+rVV10": -3.56, "optB88-vdW": -3.25, "RPBE": -1.78}}, "rise_from_the_clean_face_eV": {"rev-vdW-DF2": 1.59, "r²SCAN+rVV10": 1.7, "optB88-vdW": 1.57, "RPBE": 2.53, "range": "0.96 eV, 52% of their mean size (0.13 eV without RPBE)", "signs": "agree"}, "in_rev-vdW-DF2": {"bonded": "Ni to 1 Ni and 3 Si; C to 1 Ni; C to 1 Si", "bonded_on_the_clean_face": "Ni to 2 Ni and 1 Si; C to 1 Si (×2)", "bonds_to_the_slab_Å": {"Ni1–Si(s)": [2.28, 2.3, 2.38], "Ni1–Ni(s)": [2.7], "C7–Ni(s)": [2.09], "C15–Si(s)": [1.95]}, "own_bonds_Å": {"Ni1–C2": 2.17, "C2–C5": 1.41, "C5–C7": 1.47, "Ni1–C10": 2.27, "C10–C13": 1.37, "C13–C15": 1.46}, "bader_charge_e": -1.03, "bader_charges_e": {"Ni1": -0.04, "C2": -0.17, "C5": -0.09, "C7": -0.18, "C10": -0.12, "C13": -0.05, "C15": -0.59}, "work_function_eV": {"the_layer_alone": 3.89, "with_it": 3.57}, "to_the_nearest_spectators_Å": ["H17–H(l) 2.20", "H4–H(l) 2.23", "H17–H(l) 2.29"], "structure_Å": "Ni1 0.00 0.00 0.75; C2 -0.24 -1.63 2.15; H3 -0.90 -1.11 2.84; H4 -0.63 -2.61 1.85; C5 1.16 -1.49 2.26; H6 1.51 -0.68 2.90; C7 2.17 -2.49 1.89; H8 1.89 -3.52 2.16; H9 3.15 -2.24 2.30; C10 -0.13 1.46 2.48; H11 -0.42 0.73 3.23; H12 -0.89 2.20 2.21; C13 1.19 1.72 2.22; H14 1.96 1.08 2.64; C15 1.66 2.90 1.51; H16 0.86 3.66 1.47; H17 2.54 3.34 2.01; Ni(s) 1.19 0.96 -1.48; Si(s) -0.85 1.74 -0.64; Si(s) -1.16 -1.61 -0.38; Si(s) 2.06 -0.60 -0.08; Ni(s) 2.56 -2.80 -0.14; Si(s) 2.32 2.62 -0.30; H(l) 2.11 5.16 3.16; H(l) -0.12 -4.77 1.72; H(l) 4.05 1.97 3.05"}, "notes": ["Ni(CH2CHCH2)2* is bound differently on the clean face (Ni to 2 Ni and 1 Si; C to 1 Si (×2)), so the two faces' values are of unlike states."], "run_times": ["a search for a fragment's layers with the learned potential PET-MAD (162 atoms): 6,460 s on 16 vCPUs (AMD EPYC).", "anneals by molecular dynamics, and relaxations with a learned potential, and not DFT (117 atoms): 95 s on one shared H100.", "relaxations with a learned potential, and not DFT, 2 runs (117 to 134 atoms): 2 to 3 s each on one shared H100.", "rev-vdW-DF2 relaxation of a slab in our DFT code, 11 runs (117 to 134 atoms): 111 to 642 s each on 16 vCPUs (AMD EPYC, Intel Xeon).", "rev-vdW-DF2 single point on a slab in our DFT code, with a search for lower electronic states, 8 runs (117 to 134 atoms): 73 to 1,174 s each on 16 vCPUs (AMD EPYC, Intel Xeon).", "a search for a fragment's poses with the learned potential PET-MAD (107 atoms): 1,981 s on 16 vCPUs (AMD EPYC).", "a search for a fragment's poses among spectators with the learned potential PET-MAD (134 atoms): 1,739 s on 16 vCPUs (Intel Xeon).", "r²SCAN+rVV10 single point on a slab in our DFT code, with a search for lower electronic states, 4 runs (117 to 134 atoms): 160 to 348 s each on 16 vCPUs (AMD EPYC, Intel Xeon).", "optB88-vdW single point on a slab in our DFT code, with a search for lower electronic states, 4 runs (117 to 134 atoms): 54 to 246 s each on 16 vCPUs (AMD EPYC, Intel Xeon).", "RPBE single point on a slab in our DFT code, with a search for lower electronic states, 4 runs (117 to 134 atoms): 42 to 132 s each on 16 vCPUs (AMD EPYC, Intel Xeon).", "rev-vdW-DF2 force constants of an adsorbate by finite differences in our DFT code, 3 runs (134 atoms): 908 to 2,349 s each on 16 vCPUs (Intel Xeon).", "rev-vdW-DF2 relaxation with a molecule's height held in our DFT code, with the learned potential PET-MAD choosing the steps (134 atoms): 635 s on 16 vCPUs (Intel Xeon)."]}